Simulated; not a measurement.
{"formula": "WO3", "space_group": "R-3c", "property": "refractive index and optical absorption", "method": {"name": "r²SCAN by independent particles, moved to HSE06's gap, without excitons, local fields, phonons or spin–orbit coupling", "program": "dft", "known_error": "In our tests on 54 crystals with direct gaps over 1.2 eV, it missed the refractive index measured below the gap by 3% on average, while Abbe numbers were about a quarter too high, and absorption near the edge was often only half the measured."}, "notes": ["If p, d or f levels of W form a band edge, spin–orbit coupling mixes them, which can brighten a weak or forbidden transition, though not one that parity forbids.", "The onsets share the error of HSE06's gap. In our tests on 25 oxides of early transition metals to which it gave 2 to 4 eV, HSE06 missed the measured gap, mostly an edge of absorption, by 0.4 eV on average, and was usually too wide.", "Coordinates of k are in the reciprocal axes of the conventional cell.", "The remaining notes are on the crystal's structure and ground state.", "The gap in r²SCAN is typically 20 to 30% too narrow, by our tests.", "With spin–orbit coupling a gap in r²SCAN is usually too narrow, so it needn't be nearer the real one than the gap without."], "caution": "Some of these results are doubtful; see the notes after them.", "values": {"refractive_index_at_long_wavelengths": 2.61, "electronic_permittivity": 6.82, "refractive_index_at_589_nm": 2.91, "refractive_index_at_589_nm_by_polarisation": {"across c": 2.9, "along c": 2.94}, "birefringence_at_long_wavelengths": 0.034, "birefringence_at_589_nm": 0.043, "abbe_number": null, "onset_of_direct_absorption_at_1_per_μm_eV": 2.53, "onset_above_band_gap_eV": 0.38, "onset_of_direct_absorption_at_10_per_μm_eV": 2.97, "direct_absorption_at_589_nm_per_μm": 0, "efficiency_of_an_ideal_solar_cell_0.5_μm_thick_by_direct_absorption_percent": 11.8}, "measured": ["Measured on WO3 (P21/c): electronic permittivity 5 (300 K).", "Measured on WO3 (P21/c): refractive index 2.5 (single crystal, 298 K, mean of principal indices, modified Chaulnes method).", "Measured on WO3 (P21/c): refractive index 2.3.", "Measured on WO3 (P21/c): size of the birefringence 0.42 (single crystal, 298 K, maximum birefringence, modified Chaulnes method)."], "structure": {"cell": {"a": 5.245, "c": 13.153}, "sites": [["W", "6b", 0, 0, 0], ["O", "18e", 0.4353, 0, 0.25]], "relaxed_in": "r²SCAN", "starting_structure": "a calculated one from the Open Quantum Materials Database"}, "ground_state": {"method": "r²SCAN", "program": "dft", "energy_above_hull_meV_per_atom": 40, "magnetic_order": "none"}, "notes_on_the_results": {"notes": ["Every transition is moved up by 0.80 eV, which makes the least direct gap 2.15 eV, as in HSE06. That is also its band gap.", "The transition across r²SCAN's least direct gap, at the zone-boundary point k = (0, 0.5, 1), is forbidden or nearly so: its Kane energy 2|p|²/m is under 0.01 eV. The first transition at that point whose mean Kane energy is 1 eV or more lies 0.81 eV higher.", "Direct absorption that is under 1 per μm, but can still matter in a thick piece, begins at the least direct gap of 2.15 eV.", "The polarisations' onsets lie close together: their spread, from where one reaches 1 per μm to where all do, is 0.03 eV.", "Up to 9 eV, the mean ε₂, smoothed, has peaks of 8.9 at 3.3 eV and 8.0 at 6.1 eV.", "The mean index rises by 0.3717 from 656 to 486 nm, for an Abbe number of 5.2, which doesn't count, since the crystal absorbs at or near those wavelengths.", "Sunlight (AM1.5G) offers 11.5 mA/cm² above the band gap of 2.15 eV, of which a film 500 nm thick on a mirror, with no reflection at its front, absorbs 7.0. With only the radiative loss of a perfect absorber with that gap, a film's efficiency would be 11.8%.", "Spin–orbit coupling, which is left out, narrows the least direct gap by 0.10 eV, and may move the onsets by as much. The absorption at 589 nm could then be much stronger.", "The remaining notes are on the crystal's structure and ground state.", "The crystal lies 40 meV per atom above another structure of this formula, a measured one (COD 2106293) in space group P-1."]}, "run_times": {"this_property": ["HSE06 single point with band energies (8 atoms, 5×5×5 k-mesh, bands at 2 k-points): 14 s on 16 vCPUs (AMD EPYC).", "r²SCAN single point with independent-particle optics, 2 runs (8 atoms, 196 k-points): 5 s (1 k-point for the optics, 21 empty bands) and 90 s (34 empty bands) on 4 vCPUs (AMD EPYC).", "Together these used 10 vCPU-minutes."]}}